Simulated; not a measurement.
{"formula": "NaHf2(AsO4)3", "space_group": "R-3c", "property": "infrared spectrum", "method": {"name": "r²SCAN, from the harmonic vibrations at Γ and the Born charges", "program": "dft", "known_error": "In our tests of r²SCAN on 200 measured infrared and Raman lines of 41 crystals, half of the frequencies were within 1.6% and nine in ten within 7%, soft ones worst, but no intensity was compared with a measurement."}, "notes": ["By symmetry, the optical modes are 8A1g + 17Eg, seen in Raman spectra alone; 9A2u + 18Eu, seen in infrared spectra alone; and 9A1u + 9A2g, seen in neither.", "Only a few kinds of bond are examined in naming a mode's motion, so it may also stretch others.", "The lines are at their harmonic, transverse frequencies. Stability away from Γ wasn't calculated. Intensities are areas, averaged over directions and for a mole of the formula as it's written. A relative one has the largest as 100, and is null where symmetry forbids the line. Brackets give the direction of the field that is absorbed. Only the main shares of the kinetic energy are given.", "The values leave out spin–orbit coupling.", "The remaining notes are on the crystal's structure and ground state.", "The gap in r²SCAN is typically 20 to 30% too narrow, by our tests."], "structure": {"cell": {"a": 9.168, "c": 22.932}, "sites": [["Na", "6b", 0, 0, 0], ["Hf", "12c", 0, 0, 0.1426], ["As", "18e", 0.2909, 0, 0.25], ["O", "36f", 0.0111, 0.1923, 0.1902], ["O", "36f", 0.0227, 0.1838, 0.9166]], "relaxed_in": "r²SCAN", "starting_structure": "a calculated one from the Materials Cloud three-dimensional crystals database, as copied in the data set Massive Atomic Diversity"}, "values": {"infrared_active_lines": 27, "strongest_line_cm-1": 827, "its_intensity_km_per_mol": 6767, "total_intensity_km_per_mol": 15575, "highest_polar_longitudinal_frequency_cm-1": 1041, "lines": [{"frequency_cm-1": 58, "symmetry": "Eg", "relative_intensity": null, "raman_active": true, "kinetic_energy": "O 73%, Hf 17%", "motion": "turns AsO₄ groups"}, {"frequency_cm-1": 63, "symmetry": "A2g", "relative_intensity": null, "raman_active": false, "kinetic_energy": "O 100%", "motion": "turns AsO₄ groups"}, {"frequency_cm-1": 70, "symmetry": "Eu (⊥ c)", "relative_intensity": 0, "raman_active": false, "kinetic_energy": "O 73%, As 27%"}, {"frequency_cm-1": 84, "symmetry": "Eg", "relative_intensity": null, "raman_active": true, "kinetic_energy": "Hf 55%, As 28%, O 17%"}, {"frequency_cm-1": 96, "symmetry": "Eu (⊥ c)", "relative_intensity": 0, "raman_active": false, "kinetic_energy": "Na 62%, Hf 24%"}, {"frequency_cm-1": 97, "symmetry": "A1g", "relative_intensity": null, "raman_active": true, "kinetic_energy": "Hf 67%, As 17%, O 15%"}, {"frequency_cm-1": 103, "symmetry": "Eu (⊥ c)", "relative_intensity": 0, "raman_active": false, "kinetic_energy": "Na 92%"}, {"frequency_cm-1": 108, "symmetry": "A2g", "relative_intensity": null, "raman_active": false, "kinetic_energy": "Hf 53%, As 30%, O 17%"}, {"frequency_cm-1": 109, "symmetry": "A1u", "relative_intensity": null, "raman_active": false, "kinetic_energy": "O 49%, Hf 35%"}, {"frequency_cm-1": 113, "symmetry": "A2u (∥ c)", "relative_intensity": 0, "raman_active": false, "kinetic_energy": "O 98%", "motion": "turns AsO₄ groups"}, {"frequency_cm-1": 117, "symmetry": "Eu (⊥ c)", "relative_intensity": 2, "raman_active": false, "kinetic_energy": "Hf 44%, Na 32%"}, {"frequency_cm-1": 117, "symmetry": "Eg", "relative_intensity": null, "raman_active": true, "kinetic_energy": "Hf 45%, O 34%, As 20%"}, {"frequency_cm-1": 127, "symmetry": "A2u (∥ c)", "relative_intensity": 0, "raman_active": false, "kinetic_energy": "O 51%, As 42%", "motion": "shifts AsO₄ groups"}, {"frequency_cm-1": 130, "symmetry": "Eg", "relative_intensity": null, "raman_active": true, "kinetic_energy": "O 59%, As 34%", "motion": "shifts AsO₄ groups"}, {"frequency_cm-1": 160, "symmetry": "A1g", "relative_intensity": null, "raman_active": true, "kinetic_energy": "O 88%", "motion": "turns AsO₄ groups"}, {"frequency_cm-1": 163, "symmetry": "A2g", "relative_intensity": null, "raman_active": false, "kinetic_energy": "O 55%, As 35%", "motion": "shifts AsO₄ groups"}, {"frequency_cm-1": 170, "symmetry": "A1u", "relative_intensity": null, "raman_active": false, "kinetic_energy": "O 64%, Hf 24%"}, {"frequency_cm-1": 181, "symmetry": "Eu (⊥ c)", "relative_intensity": 3, "raman_active": false, "kinetic_energy": "O 69%"}, {"frequency_cm-1": 186, "symmetry": "A2g", "relative_intensity": null, "raman_active": false, "kinetic_energy": "O 50%, Hf 31%, As 19%"}, {"frequency_cm-1": 187, "symmetry": "Eg", "relative_intensity": null, "raman_active": true, "kinetic_energy": "O 78%, As 20%", "motion": "turns AsO₄ groups"}, {"frequency_cm-1": 190, "symmetry": "A2u (∥ c)", "relative_intensity": 5, "raman_active": false, "kinetic_energy": "O 51%, Hf 22%"}, {"frequency_cm-1": 197, "symmetry": "Eu (⊥ c)", "relative_intensity": 4, "raman_active": false, "kinetic_energy": "O 60%, Hf 23%"}, {"frequency_cm-1": 213, "symmetry": "Eg", "relative_intensity": null, "raman_active": true, "kinetic_energy": "O 63%, Hf 34%"}, {"frequency_cm-1": 216, "symmetry": "A1u", "relative_intensity": null, "raman_active": false, "kinetic_energy": "O 42%, Na 36%, As 21%"}, {"frequency_cm-1": 219, "symmetry": "A2u (∥ c)", "relative_intensity": 0, "raman_active": false, "kinetic_energy": "Na 79%"}, {"frequency_cm-1": 224, "symmetry": "Eu (⊥ c)", "relative_intensity": 4, "raman_active": false, "kinetic_energy": "O 83%", "motion": "turns AsO₄ groups"}, {"frequency_cm-1": 231, "symmetry": "A1g", "relative_intensity": null, "raman_active": true, "kinetic_energy": "O 68%, Hf 21%"}, {"frequency_cm-1": 244, "symmetry": "A1u", "relative_intensity": null, "raman_active": false, "kinetic_energy": "Na 44%, Hf 31%"}, {"frequency_cm-1": 245, "symmetry": "Eu (⊥ c)", "relative_intensity": 12, "raman_active": false, "kinetic_energy": "O 61%, Hf 20%, As 19%"}, {"frequency_cm-1": 249, "symmetry": "Eg", "relative_intensity": null, "raman_active": true, "kinetic_energy": "O 70%, As 21%"}, {"frequency_cm-1": 265, "symmetry": "Eu (⊥ c)", "relative_intensity": 14, "raman_active": false, "kinetic_energy": "O 85%"}, {"frequency_cm-1": 283, "symmetry": "A2u (∥ c)", "relative_intensity": 10, "raman_active": false, "kinetic_energy": "O 89%", "motion": "turns AsO₄ groups"}, {"frequency_cm-1": 290, "symmetry": "Eg", "relative_intensity": null, "raman_active": true, "kinetic_energy": "O 67%, As 20%"}, {"frequency_cm-1": 296, "symmetry": "Eu (⊥ c)", "relative_intensity": 4, "raman_active": false, "kinetic_energy": "O 89%", "motion": "bends AsO₄ groups"}, {"frequency_cm-1": 312, "symmetry": "A2g", "relative_intensity": null, "raman_active": false, "kinetic_energy": "O 76%, As 24%"}, {"frequency_cm-1": 317, "symmetry": "Eg", "relative_intensity": null, "raman_active": true, "kinetic_energy": "O 85%", "motion": "bends AsO₄ groups"}, {"frequency_cm-1": 330, "symmetry": "A1g", "relative_intensity": null, "raman_active": true, "kinetic_energy": "O 70%, As 27%", "motion": "bends AsO₄ groups"}, {"frequency_cm-1": 339, "symmetry": "Eu (⊥ c)", "relative_intensity": 0, "raman_active": false, "kinetic_energy": "O 90%", "motion": "bends AsO₄ groups"}, {"frequency_cm-1": 342, "symmetry": "A1u", "relative_intensity": null, "raman_active": false, "kinetic_energy": "O 74%, As 24%", "motion": "bends AsO₄ groups"}, {"frequency_cm-1": 354, "symmetry": "Eu (⊥ c)", "relative_intensity": 2, "raman_active": false, "kinetic_energy": "O 54%, As 42%", "motion": "bends AsO₄ groups"}, {"frequency_cm-1": 356, "symmetry": "Eg", "relative_intensity": null, "raman_active": true, "kinetic_energy": "O 86%", "motion": "bends AsO₄ groups"}, {"frequency_cm-1": 359, "symmetry": "A2u (∥ c)", "relative_intensity": 0, "raman_active": false, "kinetic_energy": "As 46%, O 41%", "motion": "bends AsO₄ groups"}, {"frequency_cm-1": 359, "symmetry": "A1g", "relative_intensity": null, "raman_active": true, "kinetic_energy": "O 99%", "motion": "bends AsO₄ groups"}, {"frequency_cm-1": 372, "symmetry": "A2g", "relative_intensity": null, "raman_active": false, "kinetic_energy": "O 57%, As 43%", "motion": "bends AsO₄ groups"}, {"frequency_cm-1": 381, "symmetry": "A1u", "relative_intensity": null, "raman_active": false, "kinetic_energy": "O 95%", "motion": "bends AsO₄ groups"}, {"frequency_cm-1": 389, "symmetry": "Eg", "relative_intensity": null, "raman_active": true, "kinetic_energy": "O 79%, As 21%", "motion": "bends AsO₄ groups"}, {"frequency_cm-1": 399, "symmetry": "Eu (⊥ c)", "relative_intensity": 0, "raman_active": false, "kinetic_energy": "O 69%, As 26%", "motion": "bends AsO₄ groups"}, {"frequency_cm-1": 403, "symmetry": "A1u", "relative_intensity": null, "raman_active": false, "kinetic_energy": "O 76%, As 21%", "motion": "bends AsO₄ groups"}, {"frequency_cm-1": 408, "symmetry": "Eg", "relative_intensity": null, "raman_active": true, "kinetic_energy": "O 67%, As 27%", "motion": "bends AsO₄ groups"}, {"frequency_cm-1": 425, "symmetry": "A1g", "relative_intensity": null, "raman_active": true, "kinetic_energy": "O 75%, As 17%", "motion": "bends AsO₄ groups"}, {"frequency_cm-1": 452, "symmetry": "A2u (∥ c)", "relative_intensity": 14, "raman_active": false, "kinetic_energy": "O 63%, As 37%", "motion": "bends AsO₄ groups"}, {"frequency_cm-1": 463, "symmetry": "Eg", "relative_intensity": null, "raman_active": true, "kinetic_energy": "O 67%, As 31%", "motion": "bends AsO₄ groups"}, {"frequency_cm-1": 487, "symmetry": "Eu (⊥ c)", "relative_intensity": 0, "raman_active": false, "kinetic_energy": "O 68%, As 27%", "motion": "bends AsO₄ groups"}, {"frequency_cm-1": 510, "symmetry": "A2g", "relative_intensity": null, "raman_active": false, "kinetic_energy": "O 74%, As 20%", "motion": "bends AsO₄ groups"}, {"frequency_cm-1": 827, "symmetry": "Eu (⊥ c)", "relative_intensity": 100, "raman_active": false, "kinetic_energy": "O 83%, As 17%", "motion": "stretches As–O antisymmetrically"}, {"frequency_cm-1": 827, "symmetry": "Eg", "relative_intensity": null, "raman_active": true, "kinetic_energy": "O 83%, As 17%", "motion": "stretches As–O antisymmetrically"}, {"frequency_cm-1": 845, "symmetry": "Eu (⊥ c)", "relative_intensity": 0, "raman_active": false, "kinetic_energy": "O 84%, As 16%", "motion": "stretches As–O antisymmetrically"}, {"frequency_cm-1": 849, "symmetry": "A2u (∥ c)", "relative_intensity": 36, "raman_active": false, "kinetic_energy": "O 86%", "motion": "stretches As–O antisymmetrically"}, {"frequency_cm-1": 851, "symmetry": "Eg", "relative_intensity": null, "raman_active": true, "kinetic_energy": "O 86%", "motion": "stretches As–O antisymmetrically"}, {"frequency_cm-1": 858, "symmetry": "A1g", "relative_intensity": null, "raman_active": true, "kinetic_energy": "O 85%, As 15%", "motion": "stretches As–O antisymmetrically"}, {"frequency_cm-1": 864, "symmetry": "Eu (⊥ c)", "relative_intensity": 8, "raman_active": false, "kinetic_energy": "O 87%", "motion": "stretches As–O antisymmetrically"}, {"frequency_cm-1": 866, "symmetry": "Eg", "relative_intensity": null, "raman_active": true, "kinetic_energy": "O 87%", "motion": "stretches As–O antisymmetrically"}, {"frequency_cm-1": 869, "symmetry": "A2g", "relative_intensity": null, "raman_active": false, "kinetic_energy": "O 84%, As 16%", "motion": "stretches As–O antisymmetrically"}, {"frequency_cm-1": 941, "symmetry": "A1u", "relative_intensity": null, "raman_active": false, "kinetic_energy": "O 98%", "motion": "stretches As–O symmetrically"}, {"frequency_cm-1": 947, "symmetry": "Eg", "relative_intensity": null, "raman_active": true, "kinetic_energy": "O 99%", "motion": "stretches As–O symmetrically"}, {"frequency_cm-1": 950, "symmetry": "Eu (⊥ c)", "relative_intensity": 4, "raman_active": false, "kinetic_energy": "O 99%", "motion": "stretches As–O symmetrically"}, {"frequency_cm-1": 980, "symmetry": "A1g", "relative_intensity": null, "raman_active": true, "kinetic_energy": "O 100%", "motion": "stretches As–O symmetrically"}, {"frequency_cm-1": 1010, "symmetry": "A2u (∥ c)", "relative_intensity": 7, "raman_active": false, "kinetic_energy": "O 88%", "motion": "stretches As–O antisymmetrically"}, {"frequency_cm-1": 1013, "symmetry": "A2g", "relative_intensity": null, "raman_active": false, "kinetic_energy": "O 87%", "motion": "stretches As–O antisymmetrically"}, {"frequency_cm-1": 1021, "symmetry": "A1u", "relative_intensity": null, "raman_active": false, "kinetic_energy": "O 88%", "motion": "stretches As–O antisymmetrically"}]}, "ground_state": {"method": "r²SCAN", "program": "dft", "energy_above_hull_meV_per_atom": 0, "magnetic_order": "none"}, "notes_on_the_results": {"notes": ["The Born charges, as means over directions and each element's atoms, are 1.18 for Na, 5.62 for Hf, 3.97 for As and −2.03 for O. A line's dipole needn't follow from the mean Born charges, since their principal values run from −3.81 to −1.04 for O."]}, "run_times": {"this_property": ["r²SCAN DFPT Γ-point phonons, permittivity and Born charges with their ground state (36 atoms, 16 k-points, further k-points of its own for the field's response): 96 s on 16 vCPUs (AMD EPYC)."]}}